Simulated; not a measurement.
{"formula": "Y3O3Se", "space_group": "R-3", "property": "lattice thermal conductivity", "of": {"temperature_K": 300}, "method": {"name": "the phonons' Boltzmann equation with three-phonon, four-phonon and isotope scattering, and wave-like tunnelling between branches, on forces from r²SCAN", "program": "The DFT code, phono3py 4.13 and FourPhonon 1.3, with our own scripts for the force constants", "known_error": "In our test of r²SCAN near 300 K on 44 crystals that are bonded in three dimensions, it lay typically 13% above single crystals' measured values and 50% above polycrystals', and one in ten was off by a factor of 2."}, "notes": ["The crystal is taken as perfectly ordered, and any mixing of its elements on one kind of site, as in a solid solution, would usually lower the conductivity, and greatly if their masses differ widely.", "The conductivity is a mean over directions, for the perfect lattice as it is at 0 K, whether or not that survives to this temperature.", "The force constants were fitted to the forces in 100 randomly displaced supercells, with Born charges found by perturbation theory with r²SCAN.", "The strongest bonds set the cubic forces' share, which says little of a loosely held atom.", "The carriers' medians are weighted by the heat that each mode carries, and that of the free path needn't be the product of the other two. These medians follow whichever modes still carry the heat, so more scattering can raise them.", "Branches are counted from the lowest at each wavevector.", "The phonons' mesh has 729 wavevectors, and a listed mode's share of the heat is that of all its equivalent wavevectors together. The modes nearest Γ also stand for the longer waves that the mesh misses, so their shares, and those of the lowest frequencies, depend on the mesh.", "Tunnelling between branches is in the conductivity, and is left out of the shares of the heat and of the medians.", "Wavevectors q are in the reciprocal axes of the conventional cell."], "values": {"conductivity_W_per_m_K": 9.7, "conductivity_by_axis_W_per_m_K": {"a": 11, "b": 11, "c": 7.8}, "isotopically_pure_conductivity_W_per_m_K": 9.8, "conductivity_in_100_nm_grains_W_per_m_K": 5.7, "conductivity_by_axis_within_one_100_nm_grain_W_per_m_K": {"a": 6.2, "b": 6.2, "c": 4.5}, "frequency_below_which_heat_is_carried_in_100_nm_grains_cm-1": {"50%": 84, "90%": 161}, "percent_of_heat_by_the_lowest_three_branches_in_100_nm_grains": 68, "lattice_thermal_diffusivity_mm2_per_s": 5.0, "isochoric_heat_capacity_MJ_per_m3_K": 1.95, "heat_carriers": {"median_free_path_nm": 61, "median_speed_km_per_s": 3.0, "median_lifetime_ps": 18, "percent_of_heat_capacity_that_carries_half_the_heat": 1.2}, "frequency_below_which_heat_is_carried_cm-1": {"50%": 70, "90%": 134}, "percent_of_heat_by_frequency_cm-1": {"0 to 40": 25, "40 to 60": 16, "60 to 80": 21, "80 to 100": 14, "100 to 120": 10, "120 to 140": 6, "140 to 160": 3, "160 to 180": 1, "over 180": 4}, "percent_of_heat_by_branch": {"1": 32, "2": 20, "3": 28, "4": 3, "5": 3, "6": 2, "7 to 42": 12}, "modes_that_carry_the_most_heat": [{"branch": 3, "at": "q = (1/9, 0, 0)", "equivalent_wavevectors": 6, "frequency_cm-1": 39, "speed_km_per_s": 5.9, "lifetime_ps": 68, "percent_of_heat": 6.3}, {"branch": 1, "at": "q = (1/9, 0, 0)", "equivalent_wavevectors": 6, "frequency_cm-1": 21, "speed_km_per_s": 3.1, "lifetime_ps": 150, "percent_of_heat": 3.9}, {"branch": 1, "at": "q = (1/9, 1/9, 1/3)", "equivalent_wavevectors": 6, "frequency_cm-1": 39, "speed_km_per_s": 3.0, "lifetime_ps": 150, "percent_of_heat": 2.3}, {"branch": 3, "at": "q = (0, 0, 1/3)", "equivalent_wavevectors": 2, "frequency_cm-1": 31, "speed_km_per_s": 5.6, "lifetime_ps": 88, "percent_of_heat": 2.2}, {"branch": 1, "at": "q = (0, 1/9, 1/3)", "equivalent_wavevectors": 6, "frequency_cm-1": 28, "speed_km_per_s": 3.3, "lifetime_ps": 81, "percent_of_heat": 1.9}, {"branch": 3, "at": "q = (1/9, 1/9, 0)", "equivalent_wavevectors": 6, "frequency_cm-1": 67, "speed_km_per_s": 5.7, "lifetime_ps": 29, "percent_of_heat": 1.8}, {"branch": 3, "at": "q = (2/9, −1/9, 1/3)", "equivalent_wavevectors": 6, "frequency_cm-1": 73, "speed_km_per_s": 5.5, "lifetime_ps": 31, "percent_of_heat": 1.7}, {"branch": 3, "at": "q = (0, 1/9, 1/3)", "equivalent_wavevectors": 6, "frequency_cm-1": 50, "speed_km_per_s": 5.7, "lifetime_ps": 23, "percent_of_heat": 1.6}], "heat_capacity_weighted_anharmonic_linewidth_percent_of_frequency": 1.2, "cubic_forces_at_classical_thermal_displacements_percent_of_harmonic": 15, "four_phonon_percent_of_heat_carrying_phonons_scattering": 3, "tunnelling_percent_of_conductivity": 3}, "structure": {"cell": {"a": 6.583, "c": 20.246}, "sites": [["Y", "18f", -0.0001, 0.3304, 0.4038], ["O", "18f", 0.0001, 0.3325, 0.6241], ["Se", "6c", 0, 0, 0.1667]], "relaxed_in": "r²SCAN", "starting_structure": "a calculated one from the Alexandria database"}, "ground_state": {"method": "r²SCAN", "program": "dft", "energy_above_hull_meV_per_atom": 34, "magnetic_order": "none"}, "notes_on_the_results": {"notes": ["The conductivity would be 3% higher without four-phonon scattering, and unchanged in the relaxation-time approximation.", "Our own correction for the longest sound waves, which phono3py's mesh samples poorly, gives 11% of the conductivity.", "The grains' walls are taken to scatter every phonon. The conductivity in grains includes 0.27 W/(m K) of tunnelling, which was calculated again with the walls' scattering added to the modes' widths. The values by axis within one grain include tunnelling.", "By the fitted force constants, the lowest optical mode at Γ is 127 cm⁻¹, with 83% of its kinetic energy on Y and 14% on Se; and the lowest mode of the waves that double the cell, at q = (0, 0, 3/2), is 69 cm⁻¹, moving the atoms mostly perpendicular to c, with 87% of its kinetic energy on Y and 13% on O. A mode can be low because its atoms are heavy, so these shares needn't show which atom is held most loosely.", "A separate calculation of its harmonic spectrum, by frozen waves, found no imaginary mode at its own wavevectors.", "The remaining notes are on the crystal's structure and ground state.", "At its size, the gap in r²SCAN is typically 20 to 40% too narrow, by our tests, and can be under half the real one."]}, "run_times": {"this_property": ["Drawing of randomly displaced supercells: 2 s on 4 vCPUs (AMD EPYC).", "r²SCAN single point, 104 runs: from 7 s (42 atoms, 12 k-points) to 38 s (70 atoms, 9 k-points) on 16 vCPUs, summing to 29 min.", "r²SCAN DFPT permittivity and Born charges with their ground state (14 atoms, 100 k-points, further k-points of its own for the field's response): 16 s on 16 vCPUs (AMD EPYC).", "phono3py and FourPhonon, phonon Boltzmann transport with three-phonon scattering and randomly sampled four-phonon processes, after a fit of force constants to given forces (14 atoms, 729 three-phonon q-points): 7.8 min on 16 vCPUs (AMD EPYC).", "Together these used 9.9 vCPU-hours."]}}